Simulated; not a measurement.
{"formula": "Nb2CSb2", "space_group": "R-3m", "property": "optical response and colour of a metal", "method": {"name": "r²SCAN+rVV10", "program": "dft", "known_error": "In our tests on 21 metals, its reflectance near 633 nm missed the measured one by 4 percentage points in the median, but by 19 to 28 in copper, TiN and AuAl₂, and in an earlier test by 38 in VN."}, "notes": ["The spectrum is that of independent particles, without local fields or spin–orbit coupling. The free electrons' damping isn't calculated, but taken as 0.1 eV. The transitions between bands are smeared by 0.1 eV, and their lifetimes, which would smooth peaks and dips, are left out.", "A reflectance is a flat surface's at normal incidence, and the colour is that of its mirror reflection in daylight. They and ε are means over polarisations. The film is free-standing and has that mean ε, and the sunlight is AM1.5G. The sphere is far smaller than the wavelength, and a value for a range is a mean over photon energy. The dip is the lowest clear local minimum from 390 to 750 nm, and its place is only rough.", "Local fields would change ε most for light polarised perpendicular to its layers.", "The lowest plasmon is taken as the first energy at which ε₁ rises through zero with an ε₂ under 2, or under 5 if that zero is sharp. The strongest peak of energy loss can lie far higher. Over 8 eV ε₁ often grazes zero, so the plasmon can be many eV wide, and another zero could have counted. Its energy hasn't been tested against measurement."], "structure": {"cell": {"a": 3.248, "c": 32.542}, "sites": [["Nb", "6c", 0, 0, 0.3687], ["C", "3a", 0, 0, 0], ["Sb", "6c", 0, 0, 0.2265]], "relaxed_in": "r²SCAN+rVV10", "starting_structure": "a calculated one, made by putting other elements into a structure from the Materials Project or the Crystallography Open Database and relaxing it with the learned potential PET-OMat"}, "values": {"unscreened_plasma_energy_of_free_electrons_eV": 4.88, "least_unscreened_plasma_energy_over_polarisations_eV": 1.28, "polarisation_of_plasmon_and_onset": "across c", "lowest_plasmon_eV": 17.81, "interband_onset_eV": null, "reflectance_percent": {"450 nm": 53, "550 nm": 53, "633 nm": 53, "650 nm": 53}, "permittivity_at_633_nm": {"ε1": 5.3, "ε2": 23}, "dip_in_reflectance": {"wavelength_nm": 480, "reflectance_percent": 51}, "interband_ε2": {"0.5 eV": 29, "0.75 eV": 44, "1 eV": 35, "1.25 eV": 20, "1.5 eV": 19, "2 eV": 23, "3 eV": 20, "5 eV": 7.8}, "colour_CIELAB": {"L*": 78, "a*": 1, "b*": 0, "C*": 1}, "sunlight_absorbed_by_an_opaque_piece_percent": 42, "daylight_through_a_10_nm_film_percent": 20, "width_of_hyperbolic_range_eV": 0.25, "absorption_of_a_small_sphere_in_water_um2_per_um3": {"400 to 700 nm": 12, "700 to 1350 nm": 4.7}, "mean_interband_ε2_from_800_to_2500_nm": 30}, "ground_state": {"method": "r²SCAN+rVV10", "program": "dft", "energy_above_hull_meV_per_atom": 85, "magnetic_order": "none"}, "notes_on_the_results": {"notes": ["The free electrons' plasma energy is 4.88 eV (5.9 across c and 1.3 along c). The plasmon is given for light polarised across c, where the crystal conducts best. That polarisation's ε₁ first rises through zero at 1.68 eV, but with an ε₂ of 20 that is too damped to count as a plasmon. The lowest zero that is sharp, or has little loss, is the plasmon at 17.81 eV.", "Up to 8 eV, the mean ε₂ of the transitions between bands has local peaks of 46 at 0.8 eV, 23 at 2.0 eV and 9.9 at 6.0 eV. For light polarised across c, the ε₂ of the transitions between bands is already over 1 at 0.3 eV, the lowest energy that is looked at, so no onset is given. A clear window, in which it stays under 1 just above the plasmon, is looked for only where the plasmon lies under 5 eV.", "At 633 nm, depending on the polarisation, it reflects 54% across c and 50% along c, a contrast of 4 points.", "The absorption of a small sphere of it in water has no strong, clear peak between 0.5 and 5 eV, but rises to 59 μm² per μm³ by 5 eV. The sphere's plasmon needs ε₁ near −3.5 and a small ε₂.", "From 0.3 eV, the lowest energy that is looked at, to 0.55 eV the crystal is hyperbolic: ε₁ is negative for one polarisation and positive for another, and in both larger in size than ε₂. The loss matters least at 0.41 eV, where ε is −143 + 84i across c and 24 + 14i along c. Its upper end is set by the negative ε₁, and just beyond it ε is −58 + 60i across c."]}, "run_times": {"this_property": ["r²SCAN+rVV10 single point with independent-particle optics (5 atoms, 675 k-points, 72 bands, k·p interpolation between the k-points): 48 s on 4 vCPUs (AMD EPYC)."]}}